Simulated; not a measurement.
{"material": "amorphous SiO₂/largely crystalline HfO₂ with an oxide layer of 75% Pb and 25% V", "family": "dipole layers between amorphous silica and largely crystalline hafnia", "design": {"dopant": "Pb", "codopant": "V", "share": 25}, "added_cations_1e14_per_cm2": {"Pb": 5.44, "V": 1.81}, "method": "Learned potentials made this structure. NEP89 quenched the two films, and PET-MAD relaxed them, and then, with every mass set to 25 u, melted the middle of the stack at 5000 K, held it at 3200 K for 4.5 ps, cooled it to 1400 K in 9 ps and then to 100 K, and relaxed it. r²SCAN at 500 eV (PAW, Γ point, dipole correction) then relaxed it for up to 12 steps, towards 0.12 eV/Å. Atoms tagged 0 stayed where the potentials put them, and those tagged 2 moved as one body. The undoped stacks' and crystalline oxides' values were calculated beforehand in the DFT code, with the same PAW files. A threshold shift is the vacuum step of a blank, which is the same stack with a layer of HfO₂, less this stack's.", "check_against_measurements": "This method missed its check: for six elements, differences between mean shifts were 0.32 V off, where 0.25 was allowed and predicting no change gives 0.44. That supports a large change's direction, and not its size. The other quantities are unchecked. No measured shift was compared for Pb. No measured shift was compared for V.", "limits": "There is no silicon channel, gate metal or fixed charge, and the layer was put at the interface by hand. The potentials have no explicit long-range electrostatics. PET-MAD's energies favour large dipoles more than r²SCAN's do, so it probably exaggerates differences between layers. The slab's free faces can set its gap. The melt's height is fixed by an assumed volume for each oxide, which the added thickness mostly repeats.", "note": "This is one small glass. Its step scatters from glass to glass by 0.6 to 1.2 V, depending on the layer, so only the mean of many is a prediction. A state's shares are as the DFT code divides it among the atoms, and another division would give other shares.", "zero_of_the_shifts": "The blank only adds HfO₂ to HfO₂, which should shift nothing, yet its vacuum step lies 0.26 ± 0.05 V from that of the stack with no layer, for an unknown cause. So the zero of these shifts is unsure by about that much, and those from the blank were mostly more negative than the measured ones.", "threshold_shift_of_all_cells_V": {"mean": -0.784, "standard_error": 0.07, "cells": 127, "mean_from_the_stack_with_no_layer": -0.523}, "r2SCAN": {"vacuum_step_hafnia_less_silica_eV": -1.784, "slab_gap_eV": 1.585, "highest_filled_state_shares": {"O": 0.81, "Si": 0.04, "Hf": 0.0, "Pb": 0.13, "V": 0.02}, "lowest_empty_state_shares": {"O": 0.24, "Si": 0.0, "Hf": 0.04, "Pb": 0.0, "V": 0.72}, "threshold_shift_V": -0.112, "largest_force_left_eV_per_angstrom": 0.078, "dopants": {"Pb": {"effective_coordination_number": 3.94, "oxygen_bond_angstrom": 2.395, "share_of_its_oxygens_on_Si": 0.58, "share_of_its_oxygens_on_Hf": 0.53}, "V": {"effective_coordination_number": 4.32, "oxygen_bond_angstrom": 1.781, "share_of_its_oxygens_on_Si": 0.1, "share_of_its_oxygens_on_Hf": 0.7}}, "Si_O_Si_bridges": 41, "oxygens_on_one_Si": 14, "O_O_bonds": 0}, "structure_from_the_learned_potentials": {"cell_angstrom": [10.5, 10.5, 30.0], "elements": "O O O O Si Si O Si Si Si Si O O Si O O O O Si O O O Si O O O Si Si O Si Si Si Si O O O O Si O O O Si O Si O O O O Si O O O O O O Si Si O Si O O O O O Si O O O O Si O O Hf O O O O O O O O O O O O O O Hf O Hf O Hf O O Hf O O O O O Hf Hf O Hf O O O O O Hf O Hf Hf Hf O Hf O Hf O Hf O O O O O O Hf Hf Hf O Hf O O O Hf Hf Hf O O O O Hf Hf O Pb O V O Pb O O O O V Pb Pb O O Pb O Pb O O", "tags": "1110011010111111010010010010010001010111011110111000001101001110101001011121111211222112221122121211212122222221122212121212111222121121211211121111111111111111111", "positions_angstrom": [[1.158, 10.057, 12.167], [9.443, 0.163, 13.821], [1.899, 3.518, 11.054], [1.158, 9.436, 7.455], [10.282, 9.322, 8.261], [7.785, 5.036, 11.602], [1.948, 0.816, 10.014], [3.871, 9.848, 6.77], [0.195, 6.201, 12.356], [7.702, 5.45, 6.721], [3.467, 0.336, 9.613], [4.618, 7.302, 11.182], [1.031, 6.048, 10.989], [8.202, 7.433, 16.34], [0.224, 7.708, 13.002], [0.091, 2.65, 13.593], [6.388, 6.367, 6.522], [0.902, 5.194, 13.467], [8.786, 3.986, 9.114], [4.925, 8.612, 6.6], [10.32, 4.344, 9.437], [4.45, 1.598, 9.091], [5.206, 7.167, 7.282], [5.062, 8.244, 15.664], [5.641, 7.363, 8.847], [8.546, 9.056, 5.682], [4.065, 8.652, 11.884], [4.771, 2.083, 7.578], [7.656, 3.997, 5.986], [1.277, 4.641, 10.128], [1.164, 9.407, 5.844], [3.706, 4.853, 8.178], [9.131, 0.048, 6.084], [4.755, 5.048, 9.479], [3.899, 6.18, 7.242], [8.052, 3.816, 10.551], [9.299, 10.493, 7.714], [9.522, 1.558, 12.999], [6.729, 10.183, 14.603], [4.0, 9.944, 10.88], [9.624, 7.906, 7.801], [0.63, 0.248, 10.828], [2.709, 8.118, 12.567], [6.829, 3.157, 13.82], [4.982, 9.122, 13.142], [0.422, 7.996, 5.435], [1.053, 3.993, 15.783], [6.836, 6.121, 10.871], [5.443, 6.4, 10.11], [3.931, 3.467, 7.346], [6.352, 2.299, 7.446], [4.395, 0.877, 6.534], [0.125, 0.099, 5.378], [2.744, 9.601, 5.585], [6.989, 3.662, 15.407], [0.161, 4.05, 14.41], [9.46, 7.758, 6.165], [9.982, 1.275, 11.417], [7.792, 2.586, 6.792], [8.871, 6.288, 5.945], [6.948, 4.508, 12.87], [8.033, 2.212, 13.221], [3.945, 4.993, 15.654], [8.246, 1.367, 5.802], [5.238, 9.611, 14.689], [8.867, 2.793, 8.003], [9.146, 5.796, 12.054], [2.251, 5.004, 8.876], [7.91, 5.144, 8.326], [1.406, 8.856, 13.205], [3.472, 9.816, 8.357], [10.463, 9.608, 9.845], [4.769, 4.192, 20.466], [5.786, 9.305, 20.715], [1.451, 9.476, 24.619], [2.593, 1.96, 16.745], [5.637, 7.772, 18.607], [8.277, 4.651, 18.714], [7.018, 6.237, 16.791], [6.694, 5.978, 24.622], [3.2, 8.267, 18.868], [1.679, 9.342, 14.705], [1.766, 7.726, 22.803], [9.509, 9.481, 24.57], [9.506, 5.985, 24.577], [3.152, 1.069, 19.611], [9.392, 2.875, 17.018], [5.546, 0.728, 24.191], [4.296, 4.235, 22.609], [8.138, 5.982, 23.1], [5.545, 2.412, 20.703], [4.403, 7.77, 20.446], [4.296, 0.728, 22.604], [7.022, 4.23, 22.806], [4.332, 9.161, 17.364], [7.021, 0.73, 22.806], [0.371, 5.967, 20.405], [4.252, 5.988, 24.567], [9.459, 6.466, 16.729], [3.013, 6.079, 20.888], [5.55, 4.23, 24.194], [4.796, 0.602, 20.482], [7.02, 7.73, 22.809], [6.788, 6.038, 18.972], [1.769, 0.728, 22.802], [9.548, 0.73, 22.616], [9.508, 2.48, 24.571], [6.695, 9.48, 24.622], [1.767, 4.232, 22.797], [2.884, 9.478, 23.086], [4.253, 9.481, 24.559], [0.768, 2.453, 17.483], [8.51, 4.579, 16.539], [0.304, 0.728, 24.197], [9.547, 4.232, 22.617], [5.546, 7.729, 24.195], [0.533, 3.819, 19.174], [0.304, 4.229, 24.198], [2.432, 9.891, 17.295], [0.301, 7.727, 24.201], [2.389, 5.54, 18.292], [1.45, 5.975, 24.62], [0.511, 1.051, 19.017], [1.451, 2.482, 24.613], [5.647, 6.078, 20.677], [2.86, 3.652, 20.196], [9.505, 0.624, 20.326], [2.887, 5.98, 23.089], [8.136, 9.48, 23.098], [4.253, 2.48, 24.558], [9.406, 4.305, 20.335], [6.695, 2.479, 24.618], [5.445, 10.433, 18.43], [5.447, 4.529, 18.621], [8.138, 2.479, 23.097], [9.656, 7.635, 20.569], [2.885, 2.481, 23.084], [8.78, 2.467, 20.896], [8.209, 0.472, 18.893], [9.549, 7.727, 22.616], [8.334, 5.918, 21.018], [2.003, 10.0, 19.286], [7.162, 9.296, 19.099], [4.296, 7.728, 22.606], [2.048, 6.087, 16.012], [9.217, 4.621, 14.69], [1.892, 5.061, 19.757], [2.397, 1.331, 14.185], [5.654, 6.177, 14.727], [4.236, 0.012, 15.605], [8.019, 7.599, 14.751], [8.259, 7.564, 19.171], [0.473, 0.873, 16.131], [2.11, 0.536, 15.598], [8.034, 9.022, 13.068], [8.42, 0.541, 16.077], [7.918, 8.874, 17.071], [5.341, 2.591, 13.754], [3.129, 3.257, 12.992], [0.325, 9.243, 20.177], [4.734, 3.055, 16.546], [8.402, 9.428, 20.96], [3.158, 9.456, 21.022]]}, "structure_after_r2SCAN": {"cell_angstrom": [10.5, 10.5, 30.0], "elements": "O O O O Si Si O Si Si Si Si O O Si O O O O Si O O O Si O O O Si Si O Si Si Si Si O O O O Si O O O Si O Si O O O O Si O O O O O O Si Si O Si O O O O O Si O O O O Si O O Hf O O O O O O O O O O O O O O Hf O Hf O Hf O O Hf O O O O O Hf Hf O Hf O O O O O Hf O Hf Hf Hf O Hf O Hf O Hf O O O O O O Hf Hf Hf O Hf O O O Hf Hf Hf O O O O Hf Hf O Pb O V O Pb O O O O V Pb Pb O O Pb O Pb O O", "tags": "1110011010111111010010010010010001010111011110111000001101001110101001011121111211222112221122121211212122222221122212121212111222121121211211121111111111111111111", "positions_angstrom": [[1.176, 10.028, 12.114], [9.426, 0.043, 13.665], [1.866, 3.476, 11.018], [1.158, 9.436, 7.455], [10.282, 9.322, 8.261], [7.755, 4.982, 11.574], [1.95, 0.809, 9.975], [3.871, 9.848, 6.77], [0.158, 6.154, 12.302], [7.702, 5.45, 6.721], [3.47, 0.336, 9.598], [4.535, 7.217, 11.115], [1.027, 6.023, 10.963], [8.102, 7.214, 16.106], [0.178, 7.67, 12.914], [0.087, 2.531, 13.46], [6.388, 6.367, 6.522], [0.852, 5.138, 13.413], [8.786, 3.986, 9.114], [4.925, 8.612, 6.6], [10.31, 4.347, 9.429], [4.45, 1.598, 9.091], [5.206, 7.167, 7.282], [5.036, 8.093, 15.473], [5.641, 7.363, 8.847], [8.546, 9.056, 5.682], [4.029, 8.588, 11.798], [4.771, 2.083, 7.578], [7.656, 3.997, 5.986], [1.272, 4.623, 10.108], [1.164, 9.407, 5.844], [3.706, 4.853, 8.178], [9.131, 0.048, 6.084], [4.782, 5.01, 9.445], [3.899, 6.18, 7.242], [8.026, 3.773, 10.523], [9.299, 10.493, 7.714], [9.507, 1.448, 12.867], [6.724, 10.078, 14.487], [3.985, 9.912, 10.847], [9.624, 7.906, 7.801], [0.648, 0.212, 10.772], [2.689, 8.06, 12.514], [6.788, 2.969, 13.655], [5.018, 9.011, 13.008], [0.422, 7.996, 5.435], [0.984, 3.858, 15.662], [6.802, 6.093, 10.891], [5.438, 6.366, 10.08], [3.931, 3.467, 7.346], [6.352, 2.299, 7.446], [4.395, 0.877, 6.534], [0.125, 0.099, 5.378], [2.744, 9.601, 5.585], [6.944, 3.389, 15.258], [0.116, 3.927, 14.276], [9.46, 7.758, 6.165], [9.973, 1.221, 11.294], [7.792, 2.586, 6.792], [8.871, 6.288, 5.945], [6.911, 4.388, 12.808], [8.011, 2.078, 13.048], [3.883, 4.78, 15.372], [8.246, 1.367, 5.802], [5.243, 9.488, 14.555], [8.867, 2.793, 8.003], [9.116, 5.741, 12.006], [2.251, 5.004, 8.876], [7.91, 5.144, 8.326], [1.372, 8.794, 13.116], [3.472, 9.816, 8.357], [10.484, 9.546, 9.839], [4.621, 3.926, 20.22], [5.643, 9.019, 20.489], [1.302, 9.179, 24.367], [2.551, 1.807, 16.621], [5.496, 7.517, 18.362], [8.128, 4.388, 18.482], [6.915, 6.006, 16.528], [6.544, 5.681, 24.369], [3.058, 7.996, 18.611], [1.632, 9.222, 14.63], [1.616, 7.429, 22.55], [9.36, 9.184, 24.317], [9.356, 5.688, 24.324], [2.994, 0.808, 19.47], [9.337, 2.668, 16.811], [5.397, 0.431, 23.938], [4.147, 3.938, 22.357], [7.989, 5.685, 22.847], [5.411, 2.154, 20.466], [4.26, 7.502, 20.194], [4.146, 0.432, 22.352], [6.872, 3.933, 22.554], [4.22, 8.938, 17.157], [6.871, 0.433, 22.553], [0.23, 5.703, 20.155], [4.102, 5.691, 24.315], [9.365, 6.268, 16.513], [2.878, 5.794, 20.645], [5.401, 3.933, 23.941], [4.675, 0.34, 20.244], [6.871, 7.433, 22.556], [6.626, 5.777, 18.708], [1.62, 0.431, 22.55], [9.399, 0.433, 22.363], [9.358, 2.183, 24.318], [6.545, 9.183, 24.369], [1.617, 3.935, 22.544], [2.734, 9.181, 22.833], [4.104, 9.184, 24.306], [0.709, 2.253, 17.312], [8.433, 4.358, 16.338], [0.154, 0.431, 23.944], [9.398, 3.935, 22.364], [5.396, 7.432, 23.942], [0.398, 3.539, 19.01], [0.155, 3.932, 23.945], [2.367, 9.739, 17.112], [0.152, 7.43, 23.948], [2.242, 5.238, 18.062], [1.301, 5.678, 24.368], [0.385, 0.8, 18.811], [1.301, 2.185, 24.361], [5.508, 5.806, 20.422], [2.721, 3.372, 19.968], [9.371, 0.351, 20.079], [2.737, 5.683, 22.836], [7.987, 9.183, 22.846], [4.104, 2.184, 24.306], [9.247, 4.027, 20.103], [6.545, 2.182, 24.365], [5.31, 10.197, 18.245], [5.291, 4.26, 18.37], [7.989, 2.182, 22.844], [9.515, 7.358, 20.319], [2.736, 2.184, 22.831], [8.632, 2.185, 20.657], [8.072, 0.215, 18.658], [9.399, 7.43, 22.363], [8.198, 5.638, 20.787], [1.863, 9.738, 19.067], [7.043, 9.026, 18.866], [4.146, 7.431, 22.354], [2.032, 5.923, 15.816], [9.138, 4.427, 14.499], [1.749, 4.782, 19.535], [2.408, 1.202, 14.036], [5.567, 6.045, 14.454], [4.202, -0.137, 15.448], [7.921, 7.407, 14.518], [8.108, 7.276, 18.94], [0.446, 0.734, 15.94], [2.1, 0.404, 15.444], [7.982, 8.921, 12.891], [8.446, 0.353, 15.945], [7.793, 8.628, 16.866], [5.309, 2.402, 13.518], [3.117, 3.166, 12.915], [0.172, 8.959, 19.917], [4.693, 2.84, 16.317], [8.261, 9.146, 20.709], [3.001, 9.147, 20.782]]}, "run_times": ["melt and quench of 2 cells with the learned potential PET-MAD, 64 runs (163 atoms): 3,244 to 5,828 s each on 4 vCPUs (AMD EPYC, Intel Xeon).", "r²SCAN relaxation, 127 runs (163 atoms): 108 to 819 s each on 16 vCPUs (AMD EPYC, Intel Xeon).", "HSE06 single point, 4 runs (163 atoms): 756 to 891 s each on 16 vCPUs (AMD EPYC)."]}